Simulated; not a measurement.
{"formula": "Sc4MgRu", "space_group": "P4/mmm", "property": "Mössbauer parameters", "of": {"nucleus": "99Ru"}, "method": {"name": "r²SCAN", "program": "dft", "known_error": "In our tests its isomer shifts missed 11 measured ones by 0.06 mm/s on average, of a range of 1.9."}, "notes": ["The parameters are for atoms at rest. Velocities are for the γ ray of 89.4 keV. The coupling is eQVzz, for the excited level's tabulated quadrupole moment Q of +231 mb (Stone, IAEA, INDC(NDS)-0833, 2021).", "The hyperfine field rests on the calculated magnetic order, leaves out its orbital and dipolar parts, which can be as large, and isn't given as a value. In our tests on two oxides, with parallel spins, it was 0.9 and 2.9 times the measured one.", "The isomer shift is against Ru metal, from the density at the nucleus by a straight line that is fitted to the measured shifts of 11 sites. Four of those are complex ions, which we calculated in salts of our own choice. We haven't compared this nucleus's calculated couplings with measured ones.", "The gradients are those of the magnetic state, whose order, uneven filling of the orbitals or slight distortion can give a site a gradient or an asymmetry that the structure's symmetry forbids.", "The remaining notes are on the crystal's structure and ground state.", "r²SCAN can give a metal moments that are too large, or that the real one lacks, and can choose the wrong order."], "values": {"sites": {"Ru": {"isomer_shift_mm_per_s": -0.07, "quadrupole_coupling_mm_per_s": 0.18, "Vzz_1e21_V_per_m2": 2.3, "asymmetry": 0, "Vzz_axis": "along c", "contact_hyperfine_field_T": null}}}, "structure": {"cell": {"a": 3.273, "c": 12.155}, "sites": [["Sc", "2g", 0, 0, 0.3758], ["Sc", "2h", 0.5, 0.5, 0.1851], ["Mg", "1a", 0, 0, 0], ["Ru", "1d", 0.5, 0.5, 0.5]], "relaxed_in": "r²SCAN", "starting_structure": "a calculated one from the Alexandria database"}, "ground_state": {"method": "r²SCAN", "program": "dft", "energy_above_hull_meV_per_atom": 47, "magnetic_order": "antiferromagnetic"}, "notes_on_the_results": {"notes": ["At Ru the calculation gives a contact hyperfine field of size 5.4 T.", "By Löwdin's projections, Ru's d orbitals hold 7.60 electrons, and dxy + dx²−y² − (dxz + dyz)/2 − dz² is −0.07, with z along the axis of Vzz. These counts move charge from anions to cations, so they compare only between sites with like neighbours, and to about 0.03 electron. A positive imbalance makes Vzz more positive, but uneven p orbitals, which aren't counted, often outweigh it."]}, "run_times": {"this_property": ["r²SCAN single point with electric field gradients, 2 runs (12 atoms, spin-polarised): 24 s (324 k-points) and 43 s (784 k-points) on 16 vCPUs (AMD EPYC).", "r²SCAN single point (12 atoms, 324 k-points, spin-polarised): 31 s on 16 vCPUs (AMD EPYC).", "Together these used 26 vCPU-minutes."]}}